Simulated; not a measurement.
{"formula": "Gd6FeBi2", "space_group": "P-62m", "property": "Bader charges", "method": {"name": "r²SCAN+rVV10, with Bader's analysis of the density", "program": "our DFT code", "known_error": "In our tests on over 100 crystals, our DFT code's and VASP's mean charges of an element differed by 0.01 e in the median, and by about 0.3 e at most, in perchlorates, where our DFT code's match a calculation with all the electrons."}, "notes": ["Sites are numbered by element in the order of the structure's list, and are given only where an element's atoms differ by 0.05 e or more.", "A Bader charge is not an oxidation state: in a salt it's usually smaller, and in an alloy it also counts how the atoms share the space.", "Our own script averages the atoms' charges, and gives any maximum of the density on a bond between two like atoms of a non-metal or metalloid to those atoms.", "Electrons between the atoms, as in an electride, count as an atom's unless the density has a maximum there.", "The values leave out spin–orbit coupling.", "The remaining notes are on the crystal's structure and ground state.", "r²SCAN+rVV10 can give a metal moments that are too large, or that the real one lacks, and can choose the wrong order."], "values": {"mean_charges_e": {"Gd": 0.98, "Fe": -2.15, "Bi": -1.87}, "charges_of_unlike_sites_e": {"Gd1": 1.09, "Gd2": 0.87}, "mean_basin_volumes_Å3": {"Gd": 23.7, "Fe": 32.1, "Bi": 41.3}}, "structure": {"cell": {"a": 8.365, "c": 4.242}, "sites": [["Gd", "3f", 0.4112, 0, 0], ["Gd", "3g", 0.7647, 0, 0.5], ["Fe", "1a", 0, 0, 0], ["Bi", "2d", "1/3", "2/3", 0.5]], "relaxed_in": "r²SCAN+rVV10", "starting_structure": "a measured one from the Crystallography Open Database"}, "ground_state": {"method": "r²SCAN+rVV10", "program": "our DFT code", "energy_above_hull_meV_per_atom": 0, "magnetic_order": "ferrimagnetic"}, "run_times": {"this_property": ["Our DFT code, r²SCAN+rVV10 single point with Bader charges (9 atoms, 432 k-points, spin-polarised): 77 s on 16 vCPUs (AMD EPYC)."]}}